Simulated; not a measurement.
{"formula": "Mg3TeO6", "space_group": "R3", "property": "point defect", "of": {"defect": "Mg vacancy", "site": ["Mg", "3a", 0, 0, 0.4938]}, "method": {"name": "HSE06 supercell at one k-point, with the atoms held where r²SCAN left them after a search in PBEsol, and corrected for its size", "program": "VASP 6.6.1, with our DFT code for the band gap and the permittivities, and pydefect 0.10.1 for the correction", "known_error": "This sort of defect wasn't checked systematically, but donors' levels deeper than 0.1 eV were 0.3 eV from measured ones on average, and anion vacancies' 0.5 eV; it binds localised holes less deeply than our study in r²SCAN, by up to 2 eV in the widest gaps."}, "notes": ["At a charge of 0 or above, the vacancy's holes can bond the anions around it in many ways. So further starting structures brought those anions together, or moved one towards the empty site. The most promising new structures, if any, were also relaxed in r²SCAN, and count where it finds them clearly lower. A still lower one isn't ruled out.", "Only the nearest neighbours are listed, so longer bonds may be left out.", "The remaining notes are on the crystal's structure and ground state.", "The gap in r²SCAN is typically 20 to 30% too narrow, by our tests."], "caution": "Some of these results are doubtful; see the notes after them.", "structure": {"cell": {"a": 5.146, "c": 13.839}, "sites": [["Mg", "3a", 0, 0, 0], ["Mg", "3a", 0, 0, 0.2104], ["Mg", "3a", 0, 0, 0.4938], ["Te", "3a", 0, 0, 0.6991], ["O", "9b", 0.0352, 0.6983, 0.7698], ["O", "9b", 0.0451, 0.372, 0.2761]], "relaxed_in": "r²SCAN", "starting_structure": "a calculated one from the Open Quantum Materials Database"}, "values": {"host_band_gap_eV": 5.04, "stable_charges": null, "transition_levels": [{"charges": "+2/+1", "above_valence_band_eV": null, "below_conduction_band_eV": null}, {"charges": "+1/-1", "above_valence_band_eV": null, "below_conduction_band_eV": null}, {"charges": "-1/-2", "above_valence_band_eV": 1.76, "below_conduction_band_eV": 3.28}]}, "ground_state": {"method": "r²SCAN", "program": "our DFT code", "energy_above_hull_meV_per_atom": 10, "magnetic_order": "none"}, "notes_on_the_results": {"notes": ["Charges from +4 to −2 were calculated, in a supercell of 80 atoms whose images lie 10.3 Å apart. There, at one mean-value k-point, away from Γ, VASP relaxed 51 defect structures with PBEsol, and then, with r²SCAN, the best at each charge that the defect held. A relaxation stops, often at its first step in the second functional, once it is predicted to gain under 4 meV more in the first or 8 meV in the second, and that gain is counted. One that runs out of steps may have up to 50 meV left. The size correction (after Kumagai and Oba) uses a static permittivity of 8.3 to 10.4 by axis. Of three sites it is on the one that is lowest at a charge of −2, by 0.35 and 0.40 eV in PBEsol. Its other charges were started only there, and on another site its levels may differ.", "VASP then ran HSE06 on five of the defect's structures and on the perfect cell, with the atoms held. Those are the states that were stable in r²SCAN or might become so, and the hybrid hasn't tested any other charge. The valence-band top is the perfect cell's highest level, moved by r²SCAN's step from its k-point to the true top, and the gap of 5.0 eV is HSE06's by our DFT code. These values leave out spin–orbit coupling, which hardly changes the ground state's gap.", "As the Fermi level rises through the gap, the defect's charge seems to go from +2 to +1, then −1, then −2. (+2/+1) isn't settled, and came out 1.19 eV above the valence-band top and 3.85 eV below the conduction-band bottom. (+1/−1) isn't settled: at a charge of 0, a further hole may well be held like the one before it, but this method can't show by how much. Whatever that state's energy, the charges +1 and −1 cross 1.35 eV above the valence-band top and 3.69 eV below the conduction-band bottom, so the acceptor level is at least that deep. The charge of +1 may not be stable at all, since the state at a charge of 0 may lie lower. (−1/−2) lies 1.76 eV above the valence-band top and 3.28 eV below the conduction-band bottom.", "Counting from the valence-band top, the study from r²SCAN's energies, in the same gap, has (+2/−1) unsettled at 1.02 eV; (−1/−2) at 2.50 eV. That study's energy at a charge of −1 isn't plain r²SCAN's, whose self-interaction tends to spread a carrier. The trapped hole's energy is taken from its orbital, as calculated in the same structure without that carrier. Not all of that study's levels are settled.", "At a charge of −2, its 6 nearest O (at first 2.05 to 2.19 Å away) move about 0.15 Å outwards. At a charge of −1, with one unpaired electron and 78% of the atoms' spin on one O, its 6 nearest O (at first 2.05 to 2.19 Å away) move about 0.15 Å outwards. At a charge of +1, with one unpaired electron and 92% of the atoms' spin on two O, its 6 nearest O (at first 2.05 to 2.19 Å away) move by up to 0.2 Å outwards and 0.4 Å inwards, and two O have formed a bond of 1.34 Å. At a charge of +2, one O atom nearby moves 2.0 Å, into the empty site, and then has 2 O at 1.43 to 1.49 Å.", "At a charge of +1, HSE06 leaves a force of 1.6 eV/Å, net of any in the perfect cell, on an atom, so that state might gain up to some tenths of an eV by relaxing. With self-interaction taken out, the study in r²SCAN traps a hole 2.50 eV from the valence-band top, at a charge of −1. Methods can differ by half an eV or more on such a carrier, even on one structure.", "HSE06 often makes so wide a gap too narrow, by a few tenths of an eV or, in the widest, by over 2 eV, so levels may lie further from one edge or both than is given, and one just inside the true gap may be missed.", "The remaining notes are on the crystal's structure and ground state.", "The crystal lies 10 meV per atom above another structure of this formula, one from the Materials Project in space group R-3."]}, "run_times": {"this_property": ["Our DFT code, r²SCAN single point (10 atoms, 98 k-points): 8 s on 4 vCPUs (Intel Xeon).", "Our DFT code, HSE06 single point with band energies (10 atoms, 4×4×4 k-mesh, bands at 2 k-points): 26 s on 16 vCPUs (Intel Xeon).", "Our DFT code, r²SCAN single point with band energies (10 atoms, 6×6×6 k-mesh, bands at 4 k-points): 10 s on 4 vCPUs (Intel Xeon).", "Our DFT code, r²SCAN DFPT Γ-point phonons, permittivity and Born charges with their ground state (10 atoms, 98 k-points, further k-points of its own for the field's response): 26 s on 16 vCPUs (Intel Xeon).", "pydefect, finite-size charge corrections, 63 runs: 2 to 4 s each on 4 vCPUs, summing to 2.5 min.", "Its runs, timed or not, include those on the perfect crystal, and the semilocal search for the defect's structures."]}}